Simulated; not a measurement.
{"material": "amorphous SiO₂/largely crystalline HfO₂ with an oxide layer of 50% La and 50% Sr", "family": "dipole layers between amorphous silica and largely crystalline hafnia", "design": {"dopant": "La", "codopant": "Sr", "share": 50}, "added_cations_1e14_per_cm2": {"La": 3.63, "Sr": 3.63}, "method": "Learned potentials made this structure. NEP89 quenched the two films, and PET-MAD relaxed them, and then, with every mass set to 25 u, melted the middle of the stack at 5000 K, held it at 3200 K for 4.5 ps, cooled it to 1400 K in 9 ps and then to 100 K, and relaxed it. r²SCAN at 500 eV (PAW, Γ point, dipole correction) then relaxed it for up to 12 steps, towards 0.12 eV/Å. Atoms tagged 0 stayed where the potentials put them, and those tagged 2 moved as one body. The undoped stacks' and crystalline oxides' values were calculated beforehand in the DFT code, with the same PAW files. A threshold shift is the vacuum step of a blank, which is the same stack with a layer of HfO₂, less this stack's.", "check_against_measurements": "This method missed its check: for six elements, differences between mean shifts were 0.32 V off, where 0.25 was allowed and predicting no change gives 0.44. That supports a large change's direction, and not its size. The other quantities are unchecked. Measured with Sr alone, in other stacks: the most negative of five caps of unknown dose (Kirsch et al., Applied Physics Letters, 2008), whose shifts were 0.25 to 0.6 V in size (Sivasubramani et al., VLSI Symposium 2007).", "limits": "There is no silicon channel, gate metal or fixed charge, and the layer was put at the interface by hand. The potentials have no explicit long-range electrostatics. PET-MAD's energies favour large dipoles more than r²SCAN's do, so it probably exaggerates differences between layers. The slab's free faces can set its gap. The melt's height is fixed by an assumed volume for each oxide, which the added thickness mostly repeats.", "note": "This is one small glass. Its step scatters from glass to glass by 0.6 to 1.2 V, depending on the layer, so only the mean of many is a prediction. A state's shares are as the DFT code divides it among the atoms, and another division would give other shares.", "zero_of_the_shifts": "The blank only adds HfO₂ to HfO₂, which should shift nothing, yet its vacuum step lies 0.26 ± 0.05 V from that of the stack with no layer, for an unknown cause. So the zero of these shifts is unsure by about that much, and those from the blank were mostly more negative than the measured ones.", "threshold_shift_of_all_cells_V": {"mean": -0.976, "standard_error": 0.083, "cells": 127, "mean_from_the_stack_with_no_layer": -0.716}, "r2SCAN": {"vacuum_step_hafnia_less_silica_eV": -0.776, "slab_gap_eV": 4.046, "highest_filled_state_shares": {"O": 0.92, "Si": 0.01, "Hf": 0.02, "La": 0.03, "Sr": 0.01}, "lowest_empty_state_shares": {"O": 0.39, "Si": 0.0, "Hf": 0.61, "La": 0.0, "Sr": 0.0}, "threshold_shift_V": -0.606, "largest_force_left_eV_per_angstrom": 0.084, "dopants": {"La": {"effective_coordination_number": 5.04, "oxygen_bond_angstrom": 2.425, "share_of_its_oxygens_on_Si": 0.5, "share_of_its_oxygens_on_Hf": 0.5}, "Sr": {"effective_coordination_number": 5.35, "oxygen_bond_angstrom": 2.557, "share_of_its_oxygens_on_Si": 0.7, "share_of_its_oxygens_on_Hf": 0.3}}, "Si_O_Si_bridges": 41, "oxygens_on_one_Si": 14, "O_O_bonds": 0}, "structure_from_the_learned_potentials": {"cell_angstrom": [10.5, 10.5, 29.0], "elements": "O O O O O O O O Si O Si O O O Si O Si O O Si O Si O O Si Si Si O O O Si O O O Si O Si O O O Si O O O O O O O O Si Si Si Si O Si O O O O Si O O Si O Si O Si O O O Si Si Hf O O Hf Hf O O O O Hf O O O O O Hf O Hf O O O O Hf O O Hf O Hf O Hf O O O O O O Hf O O O O Hf Hf Hf O Hf O O Hf O O O Hf O Hf O O O Hf Hf O O Hf O Hf O O O Hf O Hf O La O O La O La Sr O O O O O Sr O O La Sr Sr", "tags": "001010101101101100101000000111100101010101101000101000101111001110101011212122221212212111121121211212122211222212112122112122122122112111121211111111111111111111", "positions_angstrom": [[5.346, 7.885, 5.334], [6.791, 5.822, 5.735], [7.65, 9.807, 10.109], [0.037, 2.566, 6.55], [6.379, 7.733, 9.643], [3.437, 4.273, 7.969], [0.974, 5.036, 11.711], [1.665, 0.792, 5.582], [4.927, 7.554, 15.324], [7.325, 1.891, 9.949], [1.586, 2.216, 6.344], [7.37, 5.16, 9.846], [1.622, 9.791, 10.255], [2.336, 8.826, 7.08], [8.16, 0.713, 9.332], [1.599, 3.366, 9.694], [7.77, 0.373, 6.182], [4.191, 5.452, 5.71], [5.541, 5.91, 11.499], [1.474, 7.513, 7.557], [5.744, 0.976, 12.043], [8.383, 5.905, 6.004], [7.542, 0.557, 7.778], [5.347, 9.317, 7.53], [9.937, 8.491, 5.794], [5.214, 8.133, 8.645], [2.143, 9.734, 5.719], [7.371, 4.29, 13.792], [6.025, 6.461, 14.697], [3.964, 8.668, 9.559], [0.18, 10.352, 10.755], [5.153, 6.782, 7.73], [8.458, 3.424, 7.869], [10.24, 2.894, 13.859], [2.932, 2.97, 8.784], [5.682, 9.008, 15.255], [5.375, 6.476, 6.132], [7.518, 9.525, 12.709], [8.534, 5.994, 7.629], [3.509, 7.57, 14.611], [9.028, 3.075, 6.371], [4.705, 4.29, 13.716], [9.955, 4.91, 9.491], [8.937, 9.77, 5.883], [9.811, 3.155, 11.294], [9.098, 7.178, 5.257], [3.725, 9.862, 5.278], [1.899, 6.135, 6.777], [9.801, 0.581, 9.559], [8.52, 4.809, 8.739], [8.206, 8.919, 11.372], [2.922, 4.879, 6.538], [5.168, 9.394, 5.902], [10.449, 7.977, 7.248], [6.963, 0.57, 12.96], [0.84, 8.941, 5.015], [7.978, 7.271, 11.438], [0.33, 0.881, 12.028], [9.822, 9.088, 11.351], [9.815, 2.082, 12.533], [6.382, 10.398, 5.469], [2.355, 1.893, 7.73], [2.451, 8.34, 10.246], [4.097, 2.498, 9.743], [5.994, 4.767, 14.541], [8.192, 1.866, 5.674], [5.246, 0.116, 15.376], [2.261, 3.598, 5.746], [1.733, 7.363, 9.139], [8.988, 4.465, 5.519], [0.437, 4.108, 10.517], [6.714, 6.483, 10.645], [3.998, 2.396, 23.56], [2.161, 1.99, 17.992], [2.709, 4.15, 23.93], [5.474, 7.575, 18.709], [1.333, 4.148, 22.46], [0.211, 9.399, 22.164], [7.99, 5.892, 21.969], [7.985, 9.393, 21.969], [0.244, 3.67, 16.567], [3.995, 9.396, 23.561], [7.144, 8.815, 18.135], [5.464, 5.897, 22.162], [5.149, 7.646, 23.981], [6.755, 4.172, 20.27], [2.737, 9.397, 21.977], [5.835, 4.237, 18.133], [0.705, 6.479, 14.17], [0.703, 5.598, 16.107], [7.14, 2.622, 18.19], [7.955, 7.645, 23.922], [7.145, 0.594, 20.118], [7.053, 5.955, 18.208], [1.332, 7.649, 22.462], [9.308, 7.379, 19.608], [2.704, 0.647, 23.932], [3.087, 9.478, 19.879], [1.518, 7.686, 20.328], [4.001, 5.896, 23.558], [9.652, 1.813, 18.683], [6.584, 4.148, 22.455], [4.729, 9.503, 18.644], [10.396, 7.649, 23.985], [5.151, 4.147, 23.983], [2.707, 7.65, 23.933], [3.973, 7.638, 20.081], [1.995, 4.127, 20.301], [9.244, 9.396, 23.553], [2.741, 5.9, 21.977], [0.213, 2.399, 22.164], [5.46, 9.399, 22.165], [4.141, 0.741, 20.228], [9.245, 2.398, 23.554], [5.594, 0.899, 18.736], [0.624, 0.662, 18.13], [5.147, 0.648, 23.985], [2.853, 2.322, 19.831], [7.954, 0.649, 23.918], [10.394, 0.648, 23.982], [0.459, 7.91, 18.525], [4.447, 5.489, 18.905], [7.956, 4.15, 23.931], [6.814, 7.601, 20.38], [6.577, 0.648, 22.453], [7.987, 2.406, 21.97], [8.147, 9.182, 19.754], [0.216, 5.9, 22.169], [10.398, 4.146, 23.984], [1.57, 0.663, 20.248], [1.33, 0.648, 22.46], [9.245, 5.896, 23.556], [9.826, 9.664, 18.794], [9.364, 4.309, 19.793], [6.579, 7.648, 22.452], [4.59, 2.732, 18.779], [2.709, 5.964, 19.782], [9.178, 5.374, 15.484], [3.688, 0.376, 15.046], [2.739, 2.394, 21.978], [8.132, 5.794, 19.924], [5.461, 2.399, 22.164], [8.328, 2.624, 19.825], [2.309, 4.723, 15.292], [9.52, 5.472, 13.121], [8.312, 1.506, 12.769], [10.46, 7.617, 16.619], [2.881, 5.86, 13.095], [0.606, 0.651, 16.156], [2.129, 2.487, 15.645], [1.731, 9.132, 15.199], [2.594, 7.722, 11.672], [6.072, 4.211, 16.114], [1.532, 6.144, 18.116], [6.504, 0.773, 14.502], [4.853, 7.186, 16.878], [5.18, 0.498, 9.841], [1.892, 9.363, 18.186], [5.591, 0.764, 16.807], [8.722, 3.111, 15.859], [7.975, 7.436, 16.255], [5.938, 3.42, 11.471]]}, "structure_after_r2SCAN": {"cell_angstrom": [10.5, 10.5, 29.0], "elements": "O O O O O O O O Si O Si O O O Si O Si O O Si O Si O O Si Si Si O O O Si O O O Si O Si O O O Si O O O O O O O O Si Si Si Si O Si O O O O Si O O Si O Si O Si O O O Si Si Hf O O Hf Hf O O O O Hf O O O O O Hf O Hf O O O O Hf O O Hf O Hf O Hf O O O O O O Hf O O O O Hf Hf Hf O Hf O O Hf O O O Hf O Hf O O O Hf Hf O O Hf O Hf O O O Hf O Hf O La O O La O La Sr O O O O O Sr O O La Sr Sr", "tags": "001010101101101100101000000111100101010101101000101000101111001110101011212122221212212111121121211212122211222212112122112122122122112111121211111111111111111111", "positions_angstrom": [[5.346, 7.885, 5.334], [6.791, 5.822, 5.735], [7.683, 9.842, 10.097], [0.037, 2.566, 6.55], [6.438, 7.769, 9.581], [3.437, 4.273, 7.969], [1.131, 5.075, 11.568], [1.665, 0.792, 5.582], [5.145, 7.575, 15.092], [7.384, 1.936, 9.92], [1.586, 2.216, 6.344], [7.37, 5.18, 9.836], [1.66, 9.846, 10.049], [2.336, 8.826, 7.08], [8.179, 0.737, 9.305], [1.567, 3.325, 9.615], [7.77, 0.373, 6.182], [4.191, 5.452, 5.71], [5.462, 5.995, 11.369], [1.474, 7.513, 7.557], [5.926, 0.977, 12.006], [8.383, 5.905, 6.004], [7.542, 0.557, 7.778], [5.347, 9.317, 7.53], [9.937, 8.491, 5.794], [5.214, 8.133, 8.645], [2.143, 9.734, 5.719], [7.571, 4.424, 13.426], [6.246, 6.517, 14.41], [3.987, 8.652, 9.571], [0.229, 10.361, 10.6], [5.153, 6.782, 7.73], [8.458, 3.424, 7.869], [10.576, 2.742, 13.804], [2.932, 2.97, 8.784], [5.768, 9.076, 14.983], [5.375, 6.476, 6.132], [7.724, 9.55, 12.697], [8.534, 5.994, 7.629], [3.692, 7.511, 14.453], [9.028, 3.075, 6.371], [4.932, 4.281, 13.577], [9.951, 4.927, 9.489], [8.937, 9.77, 5.883], [9.918, 3.184, 11.298], [9.098, 7.178, 5.257], [3.725, 9.862, 5.278], [1.899, 6.135, 6.777], [9.822, 0.605, 9.45], [8.52, 4.809, 8.739], [8.285, 8.929, 11.311], [2.922, 4.879, 6.538], [5.168, 9.394, 5.902], [10.449, 7.977, 7.248], [7.153, 0.598, 12.923], [0.84, 8.941, 5.015], [7.99, 7.294, 11.396], [0.443, 0.844, 11.888], [9.902, 9.061, 11.179], [9.999, 2.059, 12.481], [6.382, 10.398, 5.469], [2.355, 1.893, 7.73], [2.451, 8.395, 10.211], [4.086, 2.504, 9.759], [6.256, 4.817, 14.311], [8.192, 1.866, 5.674], [5.31, 0.164, 15.102], [2.261, 3.598, 5.746], [1.761, 7.356, 9.138], [8.988, 4.465, 5.519], [0.486, 4.124, 10.46], [6.717, 6.523, 10.6], [4.382, 2.363, 23.256], [2.441, 1.984, 17.686], [3.093, 4.116, 23.626], [5.821, 7.545, 18.471], [1.716, 4.115, 22.156], [0.594, 9.365, 21.86], [8.374, 5.858, 21.666], [8.368, 9.36, 21.665], [0.618, 3.72, 16.414], [4.378, 9.363, 23.257], [7.5, 8.815, 17.842], [5.847, 5.864, 21.859], [5.532, 7.613, 23.678], [7.126, 4.116, 19.948], [3.12, 9.363, 21.674], [6.158, 4.229, 17.883], [0.894, 6.641, 13.949], [0.985, 5.636, 15.847], [7.39, 2.524, 17.875], [8.338, 7.612, 23.618], [7.488, 0.576, 19.83], [7.411, 5.925, 17.944], [1.715, 7.616, 22.158], [9.664, 7.347, 19.295], [3.087, 0.613, 23.628], [3.425, 9.453, 19.583], [1.858, 7.656, 20.03], [4.384, 5.863, 23.254], [9.862, 1.794, 18.159], [6.967, 4.115, 22.151], [5.117, 9.461, 18.44], [10.779, 7.616, 23.682], [5.534, 4.114, 23.679], [3.09, 7.616, 23.63], [4.302, 7.606, 19.809], [2.311, 4.119, 20.005], [9.627, 9.363, 23.249], [3.124, 5.867, 21.673], [0.596, 2.366, 21.86], [5.843, 9.366, 21.861], [4.45, 0.741, 19.912], [9.629, 2.364, 23.25], [5.868, 0.902, 18.444], [0.941, 0.639, 17.803], [5.53, 0.615, 23.681], [3.146, 2.317, 19.52], [8.337, 0.616, 23.614], [10.777, 0.614, 23.678], [0.806, 7.927, 18.226], [4.786, 5.486, 18.626], [8.34, 4.117, 23.627], [7.187, 7.559, 20.088], [6.96, 0.615, 22.149], [8.371, 2.372, 21.666], [8.493, 9.16, 19.461], [0.599, 5.866, 21.865], [10.781, 4.113, 23.68], [1.887, 0.66, 19.958], [1.714, 0.615, 22.156], [9.628, 5.862, 23.252], [10.192, 9.68, 18.602], [9.695, 4.215, 19.429], [6.963, 7.615, 22.148], [4.888, 2.768, 18.541], [3.034, 5.952, 19.477], [9.473, 5.332, 15.281], [3.824, 0.423, 14.539], [3.122, 2.361, 21.674], [8.532, 5.749, 19.623], [5.844, 2.366, 21.861], [8.634, 2.543, 19.489], [2.467, 4.724, 14.863], [9.693, 5.574, 12.958], [8.495, 1.525, 12.744], [10.691, 7.629, 16.372], [3.11, 5.863, 12.859], [0.884, 0.606, 15.847], [2.393, 2.454, 15.307], [1.857, 9.089, 14.494], [2.528, 7.948, 11.708], [6.428, 4.262, 15.864], [1.892, 6.174, 17.788], [6.689, 0.835, 14.452], [5.212, 7.184, 16.636], [5.195, 0.508, 9.868], [2.232, 9.375, 17.912], [5.388, 0.808, 16.571], [9.134, 3.027, 15.838], [8.241, 7.382, 16.02], [6.075, 3.432, 11.443]]}, "run_times": ["melt and quench of 2 cells with the learned potential PET-MAD, 64 runs (162 atoms): 2,197 to 5,242 s each on 4 vCPUs (AMD EPYC, Intel Xeon).", "r²SCAN relaxation, 128 runs (162 atoms): 117 to 1,333 s each on 16 vCPUs (AMD EPYC, Intel Xeon).", "HSE06 single point, 4 runs (162 atoms): 443 to 691 s each on 16 vCPUs (AMD EPYC)."]}